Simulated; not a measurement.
{"material": "amorphous SiO₂/largely crystalline HfO₂ with an oxide layer of 75% Ag and 25% Mg", "family": "dipole layers between amorphous silica and largely crystalline hafnia", "design": {"dopant": "Mg", "codopant": "Ag", "share": 75}, "added_cations_1e14_per_cm2": {"Ag": 5.44, "Mg": 1.81}, "method": "Learned potentials made this structure. NEP89 quenched the two films, and PET-MAD relaxed them, and then, with every mass set to 25 u, melted the middle of the stack at 5000 K, held it at 3200 K for 4.5 ps, cooled it to 1400 K in 9 ps and then to 100 K, and relaxed it. r²SCAN at 500 eV (PAW, Γ point, dipole correction) then relaxed it for up to 12 steps, towards 0.12 eV/Å. Atoms tagged 0 stayed where the potentials put them, and those tagged 2 moved as one body. The undoped stacks' and crystalline oxides' values were calculated beforehand in the DFT code, with the same PAW files. A threshold shift is the vacuum step of a blank, which is the same stack with a layer of HfO₂, less this stack's.", "check_against_measurements": "This method missed its check: for six elements, differences between mean shifts were 0.32 V off, where 0.25 was allowed and predicting no change gives 0.44. That supports a large change's direction, and not its size. The other quantities are unchecked. No measured shift was compared for Ag.", "limits": "There is no silicon channel, gate metal or fixed charge, and the layer was put at the interface by hand. The potentials have no explicit long-range electrostatics. PET-MAD's energies favour large dipoles more than r²SCAN's do, so it probably exaggerates differences between layers. The slab's free faces can set its gap. The melt's height is fixed by an assumed volume for each oxide, which the added thickness mostly repeats.", "note": "This is one small glass. Its step scatters from glass to glass by 0.6 to 1.2 V, depending on the layer, so only the mean of many is a prediction. A state's shares are as the DFT code divides it among the atoms, and another division would give other shares.", "zero_of_the_shifts": "The blank only adds HfO₂ to HfO₂, which should shift nothing, yet its vacuum step lies 0.26 ± 0.05 V from that of the stack with no layer, for an unknown cause. So the zero of these shifts is unsure by about that much, and those from the blank were mostly more negative than the measured ones.", "threshold_shift_of_all_cells_V": {"mean": -0.831, "standard_error": 0.078, "cells": 123, "mean_from_the_stack_with_no_layer": -0.569}, "r2SCAN": {"vacuum_step_hafnia_less_silica_eV": 0.48, "slab_gap_eV": 1.788, "highest_filled_state_shares": {"O": 0.47, "Si": 0.01, "Hf": 0.02, "Ag": 0.5, "Mg": 0.0}, "lowest_empty_state_shares": {"O": 0.55, "Si": 0.13, "Hf": 0.01, "Ag": 0.3, "Mg": 0.01}, "threshold_shift_V": -1.496, "largest_force_left_eV_per_angstrom": 0.157, "dopants": {"Ag": {"effective_coordination_number": 3.9, "oxygen_bond_angstrom": 2.396, "share_of_its_oxygens_on_Si": 0.71, "share_of_its_oxygens_on_Hf": 0.38}, "Mg": {"effective_coordination_number": 3.95, "oxygen_bond_angstrom": 1.995, "share_of_its_oxygens_on_Si": 1.0, "share_of_its_oxygens_on_Hf": 0.11}}, "Si_O_Si_bridges": 42, "oxygens_on_one_Si": 12, "O_O_bonds": 0}, "structure_from_the_learned_potentials": {"cell_angstrom": [10.5, 10.5, 28.0], "elements": "O Si O O O Si Si Si Si O O Si O O O O Si O O O O O O Si O Si O O O O O Si O O O O Si O O Si O O Si O Si Si O O O Si Si Si Si O Si Si O Si O O O Si Si O O O O O O O O O O Hf O O O Hf Hf Hf O O O Hf O O O O Hf Hf Hf Hf O Hf Hf O O O O O Hf Hf O O O Hf Hf Hf O O O O O O O Hf O O O O O O O Hf O O Hf Hf Hf O O Hf O O O O Hf O O O O O O Hf Ag Ag O O Ag O O Ag Ag Ag Mg O Mg", "tags": "1001110111111100000110001101011101111010101110000101000111010000011100012222111221212111111121221122212122212222111211122112121221112211221122121111111111111", "positions_angstrom": [[3.822, 9.561, 12.016], [4.524, 10.298, 5.683], [1.972, 4.996, 6.229], [3.242, 0.069, 9.635], [1.644, 3.498, 9.977], [4.352, 2.447, 11.808], [3.104, 3.962, 6.799], [0.596, 7.318, 14.628], [5.18, 8.836, 11.327], [0.518, 8.059, 10.498], [9.37, 4.796, 11.758], [0.395, 8.814, 11.94], [2.991, 1.553, 11.849], [10.095, 2.028, 10.715], [4.598, 0.019, 7.321], [3.506, 0.895, 5.02], [0.924, 6.164, 6.694], [7.426, 4.479, 6.076], [9.435, 8.549, 8.393], [7.979, 7.039, 12.351], [6.427, 9.82, 11.344], [1.912, 10.171, 6.624], [0.801, 6.593, 8.263], [9.848, 1.529, 6.027], [1.052, 7.774, 13.062], [8.417, 5.95, 11.296], [3.828, 8.836, 5.459], [8.035, 1.243, 12.008], [4.62, 3.964, 6.132], [4.147, 3.713, 12.788], [3.17, 5.326, 10.965], [10.215, 7.403, 9.252], [3.237, 8.404, 7.977], [7.537, 2.576, 9.837], [7.077, 5.151, 10.523], [1.548, 4.263, 12.862], [2.805, 0.092, 11.235], [7.57, 10.186, 7.276], [5.539, 1.534, 12.344], [2.565, 8.672, 6.503], [9.613, 9.461, 12.6], [9.697, 3.078, 6.434], [8.612, 1.552, 10.527], [5.082, 7.565, 12.287], [3.028, 4.872, 12.556], [2.15, 1.126, 5.903], [9.974, 0.565, 7.34], [9.91, 5.659, 6.31], [6.497, 2.114, 6.663], [3.088, 4.087, 9.818], [7.138, 0.727, 6.093], [6.742, 0.43, 12.501], [8.919, 4.444, 6.782], [8.658, 4.427, 8.4], [4.135, 9.626, 8.606], [7.363, 4.088, 9.323], [5.007, 8.713, 9.672], [0.81, 4.116, 14.437], [6.092, 4.233, 8.278], [1.36, 10.106, 11.641], [2.488, 2.455, 6.798], [8.942, 10.105, 8.158], [6.124, 3.7, 6.735], [1.508, 7.546, 6.02], [8.492, 1.073, 5.248], [9.018, 6.584, 9.884], [8.635, 0.212, 9.601], [0.55, 5.709, 14.769], [3.309, 4.565, 8.264], [6.03, 0.002, 5.147], [0.724, 1.404, 5.17], [4.331, 3.085, 10.289], [3.713, 2.743, 21.162], [5.463, 3.86, 21.444], [0.216, 5.27, 20.962], [5.456, 5.231, 22.913], [1.962, 3.437, 15.335], [5.714, 2.602, 17.32], [7.272, 5.12, 18.783], [7.216, 1.277, 22.553], [7.214, 0.02, 20.971], [3.772, 1.815, 17.278], [1.962, 10.48, 22.925], [1.97, 8.482, 17.463], [7.21, 7.994, 21.154], [7.264, 8.842, 17.281], [0.31, 3.972, 17.325], [6.962, 10.074, 13.827], [9.21, 8.185, 17.427], [3.71, 0.447, 18.808], [0.037, 5.238, 18.72], [3.752, 7.857, 13.914], [3.701, 5.271, 20.962], [7.242, 0.123, 18.765], [8.967, 3.858, 21.446], [8.96, 5.233, 22.914], [7.046, 4.105, 17.176], [5.524, 1.33, 19.093], [8.968, 10.481, 22.923], [5.464, 10.481, 22.926], [5.461, 9.111, 21.454], [3.958, 5.434, 18.854], [3.71, 0.019, 20.97], [9.684, 7.93, 15.2], [0.216, 2.744, 21.164], [3.707, 6.522, 22.547], [1.964, 3.861, 21.45], [0.109, 0.352, 18.921], [0.215, 0.021, 20.966], [0.209, 7.995, 21.157], [5.467, 2.424, 22.973], [1.956, 7.674, 22.977], [5.46, 4.069, 19.33], [8.915, 1.252, 18.932], [6.973, 1.058, 17.067], [3.714, 1.274, 22.553], [0.216, 9.665, 17.242], [4.921, 7.954, 15.385], [8.733, 6.391, 18.151], [1.966, 2.423, 22.98], [5.461, 7.671, 22.975], [3.727, 9.641, 17.216], [1.73, 1.538, 18.646], [7.208, 6.524, 22.542], [3.374, 5.968, 13.678], [7.206, 5.27, 20.958], [2.172, 3.181, 17.342], [8.961, 9.112, 21.45], [0.215, 1.272, 22.554], [1.991, 9.448, 19.284], [0.585, 7.082, 17.882], [5.28, 8.206, 17.502], [7.217, 2.745, 21.16], [8.957, 7.674, 22.974], [5.397, 9.307, 19.229], [8.97, 4.148, 19.409], [1.959, 9.112, 21.45], [3.709, 7.994, 21.163], [2.055, 4.449, 19.182], [5.813, 2.56, 15.305], [1.96, 5.232, 22.924], [8.964, 2.424, 22.98], [1.982, 7.966, 15.328], [0.209, 6.526, 22.547], [5.203, 6.279, 9.897], [1.04, 1.545, 8.998], [3.835, 4.386, 17.206], [3.415, 7.171, 17.98], [9.989, 1.086, 13.527], [5.775, 6.522, 18.471], [10.026, 3.195, 14.209], [7.962, 3.021, 14.984], [5.527, 0.222, 15.457], [4.713, 4.418, 15.069], [8.258, 8.477, 13.59], [9.029, 9.189, 19.243], [0.282, 3.668, 11.388]]}, "structure_after_r2SCAN": {"cell_angstrom": [10.5, 10.5, 28.0], "elements": "O Si O O O Si Si Si Si O O Si O O O O Si O O O O O O Si O Si O O O O O Si O O O O Si O O Si O O Si O Si Si O O O Si Si Si Si O Si Si O Si O O O Si Si O O O O O O O O O O Hf O O O Hf Hf Hf O O O Hf O O O O Hf Hf Hf Hf O Hf Hf O O O O O Hf Hf O O O Hf Hf Hf O O O O O O O Hf O O O O O O O Hf O O Hf Hf Hf O O Hf O O O O Hf O O O O O O Hf Ag Ag O O Ag O O Ag Ag Ag Mg O Mg", "tags": "1001110111111100000110001101011101111010101110000101000111010000011100012222111221212111111121221122212122212222111211122112121221112211221122121111111111111", "positions_angstrom": [[4.219, 9.547, 11.933], [4.524, 10.298, 5.683], [1.972, 4.996, 6.229], [3.31, 0.032, 9.692], [1.822, 3.462, 10.076], [4.627, 2.435, 11.709], [3.104, 3.962, 6.799], [1.204, 7.319, 14.306], [5.523, 8.875, 11.087], [0.762, 8.363, 10.242], [9.364, 4.525, 11.656], [0.629, 8.812, 11.81], [3.274, 1.541, 11.924], [10.28, 2.052, 10.619], [4.598, 0.019, 7.321], [3.506, 0.895, 5.02], [0.924, 6.164, 6.694], [7.426, 4.479, 6.076], [9.435, 8.549, 8.393], [8.138, 6.742, 12.618], [6.765, 9.858, 11.052], [1.912, 10.171, 6.624], [0.801, 6.593, 8.263], [9.848, 1.529, 6.027], [1.254, 7.581, 12.685], [8.532, 5.824, 11.38], [3.828, 8.836, 5.459], [8.315, 1.241, 12.004], [4.62, 3.964, 6.132], [4.603, 3.758, 12.6], [3.577, 5.336, 10.781], [10.315, 7.479, 9.267], [3.237, 8.404, 7.977], [7.608, 2.606, 9.883], [7.17, 5.244, 10.47], [2.021, 4.464, 12.637], [3.07, 0.075, 11.338], [7.57, 10.186, 7.276], [5.806, 1.458, 12.135], [2.565, 8.672, 6.503], [9.777, 9.36, 12.422], [9.697, 3.078, 6.434], [8.781, 1.621, 10.493], [5.551, 7.537, 11.925], [3.539, 4.953, 12.393], [2.15, 1.126, 5.903], [9.974, 0.565, 7.34], [9.91, 5.659, 6.31], [6.497, 2.114, 6.663], [3.252, 4.028, 9.8], [7.138, 0.727, 6.093], [7.006, 0.372, 12.316], [8.919, 4.444, 6.782], [8.658, 4.427, 8.4], [4.135, 9.626, 8.606], [7.385, 4.102, 9.343], [5.196, 8.759, 9.478], [1.452, 4.161, 14.223], [6.092, 4.233, 8.278], [1.665, 10.09, 11.861], [2.488, 2.455, 6.798], [8.942, 10.105, 8.158], [6.124, 3.7, 6.735], [1.508, 7.546, 6.02], [8.492, 1.073, 5.248], [9.283, 6.678, 10.162], [8.718, 0.281, 9.572], [1.18, 5.739, 14.629], [3.309, 4.565, 8.264], [6.03, 0.002, 5.147], [0.724, 1.404, 5.17], [4.479, 2.956, 10.149], [4.615, 3.02, 20.589], [6.365, 4.137, 20.87], [1.118, 5.547, 20.388], [6.358, 5.508, 22.339], [2.693, 3.39, 14.877], [6.516, 2.978, 16.689], [8.167, 5.356, 18.239], [8.118, 1.554, 21.98], [8.116, 0.297, 20.398], [4.629, 1.945, 16.635], [2.864, 10.758, 22.352], [2.824, 8.69, 16.956], [8.113, 8.271, 20.58], [8.126, 9.091, 16.741], [1.204, 4.169, 16.787], [7.078, 9.905, 13.584], [10.063, 8.426, 16.993], [4.628, 0.646, 18.233], [0.928, 5.452, 18.175], [4.523, 7.873, 13.708], [4.603, 5.548, 20.388], [8.083, 0.469, 18.12], [9.869, 4.136, 20.873], [9.862, 5.51, 22.34], [7.908, 4.44, 16.577], [6.38, 1.627, 18.5], [9.87, 10.758, 22.35], [6.366, 10.759, 22.353], [6.363, 9.389, 20.88], [4.84, 5.647, 18.291], [4.612, 0.296, 20.396], [10.344, 7.996, 14.916], [1.118, 3.021, 20.591], [4.609, 6.799, 21.974], [2.866, 4.138, 20.876], [0.979, 0.616, 18.352], [1.117, 0.298, 20.392], [1.111, 8.272, 20.584], [6.369, 2.701, 22.399], [2.858, 7.951, 22.403], [6.367, 4.309, 18.761], [9.805, 1.535, 18.238], [7.743, 1.359, 16.416], [4.617, 1.551, 21.98], [1.101, 9.896, 16.699], [5.897, 7.661, 15.002], [9.62, 6.642, 17.701], [2.868, 2.7, 22.407], [6.363, 7.948, 22.402], [4.591, 9.785, 16.576], [2.656, 1.756, 18.144], [8.11, 6.801, 21.969], [3.907, 6.092, 13.431], [8.108, 5.547, 20.384], [3.083, 3.354, 16.841], [9.863, 9.389, 20.876], [1.117, 1.55, 21.98], [2.905, 9.677, 18.718], [1.454, 7.305, 17.375], [6.174, 8.396, 16.993], [8.119, 3.022, 20.586], [9.859, 7.951, 22.4], [6.245, 9.599, 18.647], [9.858, 4.366, 18.835], [2.861, 9.389, 20.877], [4.611, 8.272, 20.589], [2.94, 4.674, 18.64], [6.492, 3.087, 14.708], [2.862, 5.509, 22.35], [9.867, 2.701, 22.406], [2.648, 8.086, 14.797], [1.111, 6.803, 21.973], [5.309, 6.356, 9.523], [1.248, 1.495, 9.052], [4.74, 4.534, 16.675], [4.275, 7.376, 17.453], [10.287, 0.976, 13.506], [6.654, 6.769, 18.002], [10.73, 3.205, 13.771], [8.586, 3.304, 14.187], [5.853, 0.712, 14.957], [6.576, 5.33, 14.454], [8.538, 8.382, 13.559], [9.926, 9.51, 18.722], [0.5, 3.576, 11.589]]}, "run_times": ["melt and quench of 2 cells with the learned potential PET-MAD, 64 runs (157 atoms): 2,581 to 6,597 s each on 4 vCPUs (AMD EPYC, Intel Xeon).", "r²SCAN relaxation, 125 runs (157 atoms): 120 to 1,118 s each on 16 vCPUs (AMD EPYC, Intel Xeon).", "HSE06 single point, 4 runs (157 atoms): 373 to 488 s each on 16 vCPUs (AMD EPYC)."]}